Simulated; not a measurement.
{"formula": "NaCaBiBr6", "space_group": "P-31c", "property": "effective masses", "method": {"name": "r²SCAN+rVV10 without spin–orbit coupling or phonons, as the bare bands' conductivity masses, averaged over each edge's carriers at 300 K", "program": "The DFT code and BoltzTraP2 26.3.1"}, "notes": ["A carrier's mass is the harmonic mean over directions.", "The distance to the next band is the least at one k-point, among the states within 0.1 eV of the edge.", "Spin–orbit coupling on its heavy atoms can change the masses markedly.", "Coordinates of k are in the reciprocal axes of the conventional cell.", "The remaining notes are on the crystal's structure and ground state.", "Without spin–orbit coupling, the gap in r²SCAN+rVV10 of a compound of Pb, Bi or Po can be far wider than the real one, as it is in PbTe and Bi₂Te₃.", "With spin–orbit coupling a gap in r²SCAN+rVV10 is usually too narrow, so it needn't be nearer the real one than the gap without."], "caution": "Some of these results are doubtful; see the notes after them.", "values": {"electron_mass_mₑ": 2.5, "electron_masses_by_direction_mₑ": {"in the ab plane": 1.9, "along c": 6.1}, "electron_density_of_states_mass_mₑ": 3.6, "effective_density_of_conduction_states_at_300_K_per_cm3": 1.7e+20, "conduction_bottom_at": "Γ", "distance_to_the_next_conduction_band_eV": 0.0, "hole_mass_mₑ": 5.8, "hole_masses_by_direction_mₑ": {"in the ab plane": 5.2, "along c": 7.9}, "hole_density_of_states_mass_mₑ": 13, "effective_density_of_valence_states_at_300_K_per_cm3": 1.1e+21, "valence_top_at": "near k = (0.32, −0.16, 0.14)", "distance_to_the_next_valence_band_eV": 0.0}, "structure": {"cell": {"a": 7.246, "c": 12.865}, "sites": [["Na", "2b", 0, 0, 0], ["Ca", "2c", "1/3", "2/3", 0.25], ["Bi", "2d", "2/3", "1/3", 0.25], ["Br", "12i", 0.0012, 0.3466, 0.6238]], "relaxed_in": "r²SCAN+rVV10", "starting_structure": "a calculated one from the Alexandria database"}, "ground_state": {"method": "r²SCAN+rVV10", "program": "dft", "energy_above_hull_meV_per_atom": 7, "magnetic_order": "none"}, "notes_on_the_results": {"on_the_method": {"known_error": "We have no test on bands as narrow as its holes', whose masses depend strongly on the functional, and whose real carriers often hop as small polarons."}}, "run_times": {"this_property": ["r²SCAN+rVV10 single point with band energies, 5 runs (18 atoms, 32 k-points): from 15 s (bands at 24 k-points) to 61 s (bands at 320 k-points) on 16 vCPUs (Intel Xeon), summing to 2.7 min.", "r²SCAN+rVV10 single point with band energies (18 atoms, 32 k-points, bands at 2 k-points): 17 s on 4 vCPUs (Intel Xeon).", "BoltzTraP2, band interpolation and Boltzmann transport (18 atoms, 13 bands, 176 irreducible k-points): 5 s on 4 vCPUs (Intel Xeon).", "Together these used 44 vCPU-minutes."]}}